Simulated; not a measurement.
{"formula": "MgCdIn4Se8", "space_group": "R3m", "property": "electric field gradients and quadrupole couplings", "method": {"name": "r²SCAN+rVV10", "program": "dft", "known_error": "In our tests on 74 crystals, 83 quadrupole couplings of various elements lay typically 10% from the measured ones, and within 25% four times in five, though small ones can be far off."}, "notes": ["The gradients are for atoms at rest. Vzz is the tensor's principal value of largest size. A coupling is the size of eQVzz/h, for the isotope's tabulated quadrupole moment Q (Stone, IAEA, INDC(NDS)-0833, 2021). A site's number counts its element's sites in the structure's order.", "Spin–orbit coupling is left out, which can move the gradients at and beside In. In our tests it moved some heavy elements' by next to nothing, and Bi's in Bi₂Se₃ by over half."], "caution": "The crystal's structure or ground state is in some doubt; see the notes after the results.", "values": {"sites": {"Mg": {"Vzz_1e21_V_per_m2": -0.013, "asymmetry": 0.0, "isotope": "25Mg", "quadrupole_coupling_size_MHz": 0.063, "highest_NQR_line_MHz": 0.019}, "Cd": {"Vzz_1e21_V_per_m2": 4.0, "asymmetry": 0.0}, "In1": {"Vzz_1e21_V_per_m2": 2.76, "asymmetry": 0.0, "Vzz_axis": "along c (towards a neighbouring Se)", "isotope": "115In", "quadrupole_coupling_size_MHz": 51.5, "highest_NQR_line_MHz": 8.58}, "In2": {"Vzz_1e21_V_per_m2": 2.1, "asymmetry": 0.1, "Vzz_axis": "towards a neighbouring Se", "isotope": "115In", "quadrupole_coupling_size_MHz": 39.2, "highest_NQR_line_MHz": 6.52}, "Se1": {"Vzz_1e21_V_per_m2": 3.7, "asymmetry": 0.0}, "Se2": {"Vzz_1e21_V_per_m2": 16.3, "asymmetry": 0.0}, "Se3": {"Vzz_1e21_V_per_m2": -13.0, "asymmetry": 0.38}, "Se4": {"Vzz_1e21_V_per_m2": 20.2, "asymmetry": 0.67}}}, "structure": {"cell": {"a": 8.031, "c": 19.495}, "sites": [["Mg", "3a", 0, 0, 0], ["Cd", "3a", 0, 0, 0.3794], ["In", "3a", 0, 0, 0.6174], ["In", "9b", 0.1715, 0.8285, 0.8295], ["Se", "3a", 0, 0, 0.2421], ["Se", "3a", 0, 0, 0.7537], ["Se", "9b", 0.1532, 0.8468, 0.0823], ["Se", "9b", 0.1802, 0.8198, 0.5784]], "relaxed_in": "r²SCAN+rVV10", "starting_structure": "a calculated one from the Alexandria database"}, "ground_state": {"method": "r²SCAN+rVV10", "program": "dft", "energy_above_hull_meV_per_atom": 13, "magnetic_order": "none"}, "notes_on_the_results": {"notes": ["By Löwdin's projections, In1's p orbital along the axis of Vzz holds 0.49 electrons, and the two across it 0.51 each on average; In2's p orbital along the axis of Vzz holds 0.53 electrons, and the two across it 0.54 each on average. These counts move charge from anions to cations, so they compare only between sites with like neighbours, and to about 0.03 electron. In our tests an imbalance of under 0.2 electron followed the gradient poorly.", "The remaining notes are on the crystal's structure and ground state.", "In r²SCAN+rVV10, a gap as narrow as this crystal's is often half the real one, or less."]}, "run_times": {"this_property": ["r²SCAN+rVV10 single point with electric field gradients (14 atoms, 5×5×5 k-mesh): 54 s on 4 vCPUs (Intel Xeon).", "r²SCAN+rVV10 single point (14 atoms, 5×5×5 k-mesh): 62 s on 4 vCPUs (Intel Xeon).", "Together these used 7.7 vCPU-minutes."]}}